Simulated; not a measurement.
{"formula": "Cs2Fe(SO4)2·6H2O", "space_group": "P2_1/c", "property": "electric field gradients and quadrupole couplings", "method": {"name": "r²SCAN+U (U = 2.5 eV on Fe)", "program": "dft", "known_error": "In our tests on 74 crystals, none a known magnet or with a U, 83 quadrupole couplings lay typically 10% from the measured ones, but small ones can be far off, and in four salts with nearly degenerate d orbitals Fe's Mössbauer splittings were mostly 1.6 to 3 times too large."}, "notes": ["The gradients are for atoms at rest. Vzz is the tensor's principal value of largest size. A coupling is the size of eQVzz/h, for the isotope's tabulated quadrupole moment Q (Stone, IAEA, INDC(NDS)-0833, 2021). A site's number counts its element's sites in the structure's order.", "The gradients are those of the magnetic state, whose order, uneven filling of the orbitals or slight distortion can give a site a gradient or an asymmetry that the structure's symmetry forbids. Where it makes a site's atoms differ, the largest is given. An NQR line leaves out the hyperfine field of that order, which would split it.", "Our tests had no ²H. Where water or a CH₃, NH₃ or NH₄ group turns, a measured coupling is an average, and can be far smaller.", "The remaining notes are on the crystal's structure and ground state.", "In our tests on oxides, the gap in r²SCAN with a U missed measured ones by 0.5 eV on average, and was about as often too wide as too narrow.", "r²SCAN+U can choose the wrong magnetic order, or give one to a crystal that really has none."], "caution": "Some of these results are doubtful; see the notes after them.", "structure": {"cell": {"a": 6.387, "b": 12.847, "c": 9.329, "beta": 106.61}, "sites": [["Cs", "4e", 0.3546, 0.1443, 0.63], ["Fe", "2a", 0, 0, 0], ["H", "4e", 0.019, 0.6843, 0.6558], ["H", "4e", 0.0779, 0.5979, 0.7795], ["H", "4e", 0.0956, 0.1306, 0.2401], ["H", "4e", 0.3238, 0.1024, 0.2122], ["H", "4e", 0.3113, 0.6418, 0.524], ["H", "4e", 0.3325, 0.5647, 0.4006], ["S", "4e", 0.2581, 0.6453, 0.1041], ["O", "4e", 0.0029, 0.1103, 0.8256], ["O", "4e", 0.0566, 0.6818, 0.1385], ["O", "4e", 0.1685, 0.1164, 0.1632], ["O", "4e", 0.2018, 0.579, 0.9692], ["O", "4e", 0.2944, 0.5678, 0.4953], ["O", "4e", 0.3882, 0.7362, 0.0823], ["O", "4e", 0.3931, 0.5831, 0.2325]], "relaxed_in": "r²SCAN+U (U = 2.5 eV on Fe)", "starting_structure": "a measured one from the Crystallography Open Database"}, "values": {"sites": {"Cs": {"Vzz_1e21_V_per_m2": -2.93, "asymmetry": 0.77, "isotope": "133Cs", "quadrupole_coupling_size_MHz": 0.243, "highest_NQR_line_MHz": 0.049}, "Fe": {"Vzz_1e21_V_per_m2": 18.0, "asymmetry": 0.32}, "H1": {"Vzz_1e21_V_per_m2": 3.29, "asymmetry": 0.11, "isotope": "2H", "quadrupole_coupling_size_MHz": 0.228, "highest_NQR_line_MHz": 0.177}, "H2": {"Vzz_1e21_V_per_m2": 3.31, "asymmetry": 0.12, "isotope": "2H", "quadrupole_coupling_size_MHz": 0.229, "highest_NQR_line_MHz": 0.178}, "H3": {"Vzz_1e21_V_per_m2": 3.52, "asymmetry": 0.11, "isotope": "2H", "quadrupole_coupling_size_MHz": 0.243, "highest_NQR_line_MHz": 0.189}, "H4": {"Vzz_1e21_V_per_m2": 3.3, "asymmetry": 0.12, "isotope": "2H", "quadrupole_coupling_size_MHz": 0.228, "highest_NQR_line_MHz": 0.178}, "H5": {"Vzz_1e21_V_per_m2": 3.17, "asymmetry": 0.13, "isotope": "2H", "quadrupole_coupling_size_MHz": 0.219, "highest_NQR_line_MHz": 0.171}, "H6": {"Vzz_1e21_V_per_m2": 3.32, "asymmetry": 0.12, "isotope": "2H", "quadrupole_coupling_size_MHz": 0.229, "highest_NQR_line_MHz": 0.179}, "S": {"Vzz_1e21_V_per_m2": -0.67, "asymmetry": 0.77, "isotope": "33S", "quadrupole_coupling_size_MHz": 1.12, "highest_NQR_line_MHz": 0.612}, "O1": {"Vzz_1e21_V_per_m2": -13.1, "asymmetry": 0.73, "Vzz_axis": "at 86° to the line to its nearest atom, an H", "isotope": "17O", "quadrupole_coupling_size_MHz": 8.11, "highest_NQR_line_MHz": 2.24}, "O2": {"Vzz_1e21_V_per_m2": 13.6, "asymmetry": 0.13, "Vzz_axis": "towards a neighbouring S", "isotope": "17O", "quadrupole_coupling_size_MHz": 8.44, "highest_NQR_line_MHz": 2.52}, "O3": {"Vzz_1e21_V_per_m2": -12.9, "asymmetry": 0.82, "Vzz_axis": "at 86° to the line to its nearest atom, an H", "isotope": "17O", "quadrupole_coupling_size_MHz": 8.0, "highest_NQR_line_MHz": 2.18}, "O4": {"Vzz_1e21_V_per_m2": 13.5, "asymmetry": 0.06, "Vzz_axis": "towards a neighbouring S", "isotope": "17O", "quadrupole_coupling_size_MHz": 8.36, "highest_NQR_line_MHz": 2.51}, "O5": {"Vzz_1e21_V_per_m2": -12.7, "asymmetry": 0.7, "Vzz_axis": "at 84° to the line to its nearest atom, an H", "isotope": "17O", "quadrupole_coupling_size_MHz": 7.89, "highest_NQR_line_MHz": 2.19}, "O6": {"Vzz_1e21_V_per_m2": 13.4, "asymmetry": 0.11, "Vzz_axis": "towards a neighbouring S", "isotope": "17O", "quadrupole_coupling_size_MHz": 8.31, "highest_NQR_line_MHz": 2.49}, "O7": {"Vzz_1e21_V_per_m2": 13.5, "asymmetry": 0.15, "Vzz_axis": "towards a neighbouring S", "isotope": "17O", "quadrupole_coupling_size_MHz": 8.39, "highest_NQR_line_MHz": 2.5}}}, "ground_state": {"method": "r²SCAN+U", "program": "dft", "energy_above_hull_meV_per_atom": 0, "magnetic_order": "ferromagnetic", "kind_of_order_is_decided_in_this_method": false}, "notes_on_the_results": {"notes": ["By Löwdin's projections, O2's p orbital along the axis of Vzz holds 1.44 electrons, and the two across it 1.79 each on average; O4's p orbital along the axis of Vzz holds 1.44 electrons, and the two across it 1.78 each on average; O7's p orbital along the axis of Vzz holds 1.44 electrons, and the two across it 1.78 each on average. These counts move charge from anions to cations, so they compare only between sites with like neighbours, and to about 0.03 electron. In our tests such counts followed large changes of a gradient, but not always those of about 10%.", "Where the asymmetry is near 1, Vzz's sign and axis say little.", "The remaining notes are on the crystal's structure and ground state.", "The magnetic order is undecided, since the lowest states are too close to rank with confidence.", "The electrons with a U may settle in several states, and this is the lowest that a search found in this cell."]}, "run_times": {"this_property": ["r²SCAN+U single point with electric field gradients (62 atoms, 63 k-points, spin-polarised): 81 s on 16 vCPUs (AMD EPYC).", "r²SCAN+U single point (62 atoms, 63 k-points, spin-polarised): 1.8 min on 16 vCPUs (AMD EPYC).", "Together these used 50 vCPU-minutes."]}}